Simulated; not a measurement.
{"formula": "Ag3NbS4", "space_group": "P-43m", "property": "point defect", "of": {"defect": "Ag on Nb's site"}, "method": {"name": "r²SCAN+rVV10 supercell at one k-point, searched from several starting structures in PBEsol, corrected for its size, and set against HSE06's band edges", "program": "VASP 6.6.1, with our DFT code for the band edges and the permittivity, and pydefect 0.10.1 for the correction"}, "notes": ["Charges from +2 to −4 were calculated, in a supercell of 48 atoms whose images lie 10.4 Å apart. There, at one mean-value k-point, away from Γ, VASP relaxed 27 defect structures with PBEsol, and then, with r²SCAN+rVV10, the best at each charge that the defect held. A relaxation stops, often at its first step in the second functional, once it is predicted to gain under 4 meV more in the first or 8 meV in the second, and that gain is counted. One that runs out of steps may have up to 50 meV left. The size correction (after Kumagai and Oba) uses a static permittivity of 5.2.", "The remaining notes are on the crystal's structure and ground state.", "r²SCAN+rVV10 puts Cu's and Ag's filled d levels too high, so such a compound's gap is typically 0.6 to 1.1 eV too narrow, and can close."], "caution": "Some of these results are doubtful; see the notes after them.", "values": {"host_band_gap_eV": 2.56, "stable_charges": [2, 1, 0, -1, -2, -3], "further_charges_may_be_stable": true, "transition_levels": [{"charges": "+2/+1", "above_valence_band_eV": 0.01, "below_conduction_band_eV": 2.55}, {"charges": "+1/0", "above_valence_band_eV": 0.2, "below_conduction_band_eV": 2.36}, {"charges": "0/-1", "above_valence_band_eV": 0.79, "below_conduction_band_eV": 1.77}, {"charges": "-1/-2", "above_valence_band_eV": 1.89, "below_conduction_band_eV": 0.67}, {"charges": "-2/-3", "above_valence_band_eV": 2.24, "below_conduction_band_eV": 0.31}], "formation_energy_with_fermi_level_at_valence_band_top_eV": {"+2": 2.87, "+1": 2.88, "0": 3.08, "-1": 3.87, "-2": 5.76, "-3": 8.0, "-4": 11.24}, "formation_energy_with_fermi_level_in_mid_gap_eV": 2.59, "growth_for_these_energies": {"favours_the_defect": "most", "chemical_potentials_from_elements_at_0_K_eV": {"Ag": -0.12, "Nb": -3.7}, "in_equilibrium_with": ["the phases into which the crystal would decompose, in its place", "solid Ag₂S from the Materials Project", "solid AgNbS₃ (structure by analogy)", "solid AgS₂ (structure by analogy)"]}, "opposite_growth": {"chemical_potentials_from_elements_at_0_K_eV": {"Ag": -0.03, "Nb": -3.24}, "in_equilibrium_with": ["the phases into which the crystal would decompose, in its place", "solid Ag₂S from the Materials Project", "solid AgNbS₃ (structure by analogy)", "solid AgNbS₂ from OQMD"], "adds_to_formation_energy_eV": 0.37}, "unpaired_electrons": {"+2": 0, "+1": 3, "0": 2, "-1": 3, "-2": 2, "-3": 1}}, "structure": {"cell": {"a": 5.988}, "sites": [["Ag", "3c", 0, 0.5, 0.5], ["Nb", "1b", 0.5, 0.5, 0.5], ["S", "4e", 0.2741, 0.2741, 0.2741]], "relaxed_in": "r²SCAN+rVV10", "starting_structure": "a calculated one, made by putting other elements into a structure from the Materials Project or the Crystallography Open Database and relaxing it with the learned potential PET-OMat"}, "ground_state": {"method": "r²SCAN+rVV10", "program": "our DFT code", "energy_above_hull_meV_per_atom": 41, "magnetic_order": "none"}, "notes_on_the_results": {"notes": ["Aligned by the mean electrostatic potential, HSE06's valence-band top lies 0.41 eV below r²SCAN+rVV10's, and its conduction-band bottom 0.31 eV above r²SCAN+rVV10's, whose gap is 1.84 eV with the supercell's settings. Unless it is said below, a deep level stays put while those edges move, so its depth changes by that edge's shift.", "At a charge of −3, with one unpaired electron and 67% of the atoms' spin on three S and one Ag, it has 3 S at 2.50 to 2.59 Å and 6 Ag at 2.61 to 2.89 Å, where Nb had 4 S at 2.34 Å and 3 Ag at 2.99 Å (of which 1 S is now 4.02 Å away), and lies 0.8 Å off the site, and one S atom has moved 0.9 Å away from the defect's site. At a charge of −2, with two unpaired electrons and 74% of the atoms' spin on four S and one Ag, it has 4 S at 2.58 to 2.61 Å and 6 Ag at 2.77 to 3.01 Å, where Nb had 4 S at 2.34 Å and 5 Ag at 2.99 Å. At a charge of −1, with three unpaired electrons and 72% of the atoms' spin on four S and one Ag, it has 4 S at 2.53 Å and 6 Ag at 2.88 to 2.97 Å, where Nb had 4 S at 2.34 Å and 6 Ag at 2.99 Å. At a charge of 0, with two unpaired electrons and 48% of the atoms' spin on three S, it has 3 S at 2.39 to 2.81 Å and 2 Ag at 2.74 to 2.78 Å, where Nb had 4 S at 2.34 Å (of which 1 S is now 3.07 Å away), and lies 1.2 Å off the site, and 2 Ag atoms have moved 1.2 to 1.4 Å off their sites, and two S have formed a bond of 2.07 Å. At a charge of +1, with three unpaired electrons and 50% of the atoms' spin on four S, it has 4 S at 2.39 to 2.92 Å and 3 Ag at 2.75 to 2.86 Å, where Nb had 4 S at 2.34 Å and 2 Ag at 2.99 Å, and lies 0.7 Å off the site, and 2 S atoms have moved 1.2 Å off their sites, and two S have formed a bond of 2.05 Å.", "These energies put the crystal 41 meV per atom above its competing phases of other formulas, so it is taken as level with them, which narrows the chemical potentials' range or fixes them.", "At a charge of 0 the defect can capture an electron from the conduction-band bottom, which frees 1.77 eV. Its luminescence isn't settled, since with the atoms held the charge of −1 didn't stay on the defect, so these numbers are only for information. The atoms then move, by 29.9 amu^½ Å in mass-weighted distance, and give 1.71 eV to phonons, so the emission peaks at 0.07 eV. By the forces that set off that motion, the phonons' mean energy is 5 meV, and so the Huang–Rhys factor is 377. That makes the band 0.21 eV wide at half its height in the cold, and 0.70 eV at 300 K. The two states' parabolas cross 0.00 eV up, which is the classical barrier to capture without light. Any error in HSE06's gap passes into these energies.", "Where Ag has a partly filled d or f shell, its levels are less sure, since r²SCAN misplaces such a shell. That near the valence-band top, and at so high a charge, (+2/+1) may not lie in the gap at all, given the error of the correction for the cell's size.", "The closed shell at a charge of −4 didn't come out stable, but may be, since in r²SCAN the size correction and the valence-band top's move to HSE06's come to over two thirds of its level's height.", "The size correction reaches 4.4 eV, so the energy at a charge of −3 and −4 is less sure. The level (+2/+1) lies inside r²SCAN's own valence band, and would leave the gap if it moved with that edge to HSE06's. The level (+1/0) lies inside r²SCAN's own valence band, and would leave the gap if it moved with that edge to HSE06's. The charge +1 is stable by only 0.09 eV, which is within this method's error, so it may not be stable at all. Its structure at a charge of +2 isn't described here, and may differ by bonds that are broken or made. Each charge's spin was chosen at a k-point that splits degenerate levels, and in PBEsol unless another came close there, so a higher one may be the true one. Only the nearest neighbours are listed, so longer bonds may be left out. HSE06 often makes so wide a gap too narrow, by a few tenths of an eV or, in the widest, by over 2 eV, so levels may lie further from one edge or both than is given, and one just inside the true gap may be missed. The edges' error also passes into the formation energies of charged states, and of those with a shallow or localised carrier."], "on_the_method": {"known_error": "This sort of defect wasn't checked systematically, but donors' levels deeper than 0.1 eV were 0.4 eV from measured ones on average, and anion vacancies' 0.6 eV; formation energies were 0.5 eV off for Schottky and Frenkel pairs, nearly all in halides, and a like calculation of neutral oxygen vacancies was 0.8 eV off."}}, "run_times": {"this_property": ["Our DFT code, r²SCAN single point, 2 runs (8 atoms): 8 s (54 k-points) and 12 s (256 k-points) on 4 vCPUs (AMD EPYC).", "Our DFT code, r²SCAN single point with band energies, 2 runs (8 atoms, 54 k-points): 11 s (bands at 19 k-points) and 13 s (bands at 13 k-points) on 4 vCPUs (AMD EPYC).", "Our DFT code, HSE06 single point with band energies (8 atoms, 54 k-points, bands at 2 k-points): 43 s on 16 vCPUs (AMD EPYC).", "Our DFT code, r²SCAN single point with band energies (8 atoms, 5×5×5 k-mesh, bands at 4 k-points): 6 s on 4 vCPUs (Intel Xeon).", "Our DFT code, r²SCAN DFPT Γ-point phonons, permittivity and Born charges with their ground state (8 atoms, 5×5×5 k-mesh, further k-points of its own for the field's response): 26 s on 16 vCPUs (AMD EPYC).", "pydefect, finite-size charge corrections, 31 runs: 2 to 5 s each on 4 vCPUs (AMD EPYC), summing to 89 s.", "Its runs, timed or not, include those on the perfect crystal, and any on an element, but not those behind its hull of competing phases."]}}